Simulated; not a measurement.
{"formula": "KSnAs", "space_group": "P6_3mc", "property": "refractive index and optical absorption", "method": {"name": "r²SCAN+rVV10 by independent particles, moved to HSE06's gap, without excitons, local fields, phonons or spin–orbit coupling", "program": "dft", "known_error": "In our tests on 54 crystals with direct gaps over 1.2 eV, it missed the refractive index measured below the gap by 3% on average, while Abbe numbers were about a quarter too high, and absorption near the edge was often only half the measured."}, "caution": "Some of these results are doubtful; see the notes after them.", "structure": {"cell": {"a": 4.115, "c": 12.682}, "sites": [["K", "2b", "1/3", "2/3", 0], ["Sn", "2a", 0, 0, 0.2181], ["As", "2b", "1/3", "2/3", 0.3221]], "relaxed_in": "r²SCAN+rVV10", "starting_structure": "a measured one from the Crystallography Open Database"}, "values": {"refractive_index_at_long_wavelengths": 3.03, "electronic_permittivity": 9.19, "refractive_index_at_589_nm": 3.7, "refractive_index_at_589_nm_by_polarisation": {"across c": 4.02, "along c": 2.99}, "birefringence_at_long_wavelengths": 0.381, "birefringence_at_589_nm": 1.036, "abbe_number": null, "onset_of_direct_absorption_at_1_per_μm_eV": 1.3, "onset_above_band_gap_eV": 0.38, "onset_of_direct_absorption_at_10_per_μm_eV": 2.24, "direct_absorption_at_589_nm_per_μm": 8.3, "efficiency_of_an_ideal_solar_cell_0.5_μm_thick_by_direct_absorption_percent": 22.7}, "measured": ["The measured optical gap is 0.65 eV, from a Tauc plot for an indirect gap, at an unstated temperature, by diffuse reflectance, taken here to be of the form with space group P6_3mc (Arguilla et al., Journal of Materials Chemistry C, 2017).", "A measured optical gap includes the effect of vibrations, which usually narrow it, by as much as 1 eV in the widest gaps. The exciton's binding lowers it too, and only some calculations include that. It can lie above a calculated one where the gap is indirect or forbidden, or where it is read from a Tauc plot, which depends on the kind of transition that is assumed."], "ground_state": {"method": "r²SCAN+rVV10", "program": "dft", "energy_above_hull_meV_per_atom": 0, "magnetic_order": "none"}, "notes_on_the_results": {"notes": ["Every transition is moved up by 0.18 eV, which makes the least direct gap 0.92 eV, as in HSE06. That is also its band gap, to within 0.02 eV.", "The transition across r²SCAN+rVV10's least direct gap, at Γ, is allowed: its Kane energy 2|p|²/m is 1.75 eV, as a mean over polarisations (0.00 across c and 5.3 along c).", "Direct absorption that is under 1 per μm, but can still matter in a thick piece, begins at the least direct gap of 0.92 eV.", "Some polarisation reaches 1 per μm at 0.96 eV, and at 1.70 eV all of them do, a spread of 0.74 eV. By axis, it is first reached at 1.70 eV across c and 0.96 eV along c.", "Up to 8 eV, the mean ε₂, smoothed, has a peak of 18 at 3.4 eV.", "Light of 589 nm lies above the direct gap, so the index there is the real part of a complex one, which we haven't tested and which can change fast with the wavelength. The mean index rises by 0.1236 from 656 to 486 nm, for an Abbe number of 21.9, which doesn't count, since the crystal absorbs at or near those wavelengths.", "Sunlight (AM1.5G) offers 52.1 mA/cm² above the band gap of 0.92 eV, of which a film 500 nm thick on a mirror, with no reflection at its front, absorbs 39.5. With only the radiative loss of a perfect absorber with that gap, a film's efficiency would be 22.7%.", "Spin–orbit coupling, which is left out, narrows the band gap by 0.05 eV, but hardly changes the least direct one.", "The onsets share the error of HSE06's gap. In our tests on 27 semiconductors to which it gave under 1 eV, HSE06 missed the measured gap by 0.2 eV on average.", "The remaining notes are on the crystal's structure and ground state.", "At its size, the gap in r²SCAN+rVV10 is typically 20 to 40% too narrow, by our tests, and can be under half the real one."]}, "run_times": {"this_property": ["HSE06 single point with band energies (6 atoms, 147 k-points, bands at 3 k-points): 27 s on 16 vCPUs (AMD EPYC).", "r²SCAN+rVV10 single point with independent-particle optics, 2 runs (6 atoms, 243 k-points): 18 s (1 k-point for the optics, 11 empty bands) and 2.4 min (33 empty bands) on 4 vCPUs (AMD EPYC).", "Together these used 18 vCPU-minutes."]}}